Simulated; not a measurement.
{"formula": "SiO2", "space_group": "P3_221", "property": "a dopant's or impurity's charge states, levels and formation energy", "of": {"defect": "Ca on Si's site"}, "series": ["Guests on Si's site in SiO2 (P3_221)", "Ca on Si's site in different crystals"], "results": {"r²SCAN": {"method": {"name": "r²SCAN supercell at one k-point, searched from several starting structures in PBEsol, corrected for its size, and set against HSE06's band edges", "program": "VASP 6.6.1 for the supercells and the alignment of the band edges, and our DFT code for the host's permittivities, gap in HSE06 and competing phases, with our own scripts for the search, the relaxations and the size correction", "known_error": "As it's run here, against 16 measured levels of s and p elements on a site (12 in Si or Ge), this method was 0.09 eV off on average, or 7% of the gap (34% at worst), where guessing mid-gap is 31% off. That passed our mark. It gave no value for 2 more. The tests of the method as it's run here weren't blind: the calculation, and our rules for which values count, were refined after results on those cases had been seen, though nothing was fitted to them. Formation energies were checked only for 8 interstitial 3d metals in Si, and were 0.43 eV (16%) from measured ones on average, and mostly too low.", "formation_energies": "They are VASP's, and aren't shifted to our DFT code's, since no repeat in that code gave one. Only one of the host's elements is set by our DFT code's formation energy of the host. VASP's PAW files here are lighter, and on 247 binary compounds such files' formation energies differed from our DFT code's by 2% on average, but by up to 0.6 eV an ion in oxides."}, "values": {"stable_charges": null, "transition_levels": null, "formation_energy_with_fermi_level_at_valence_band_top_eV": null, "formation_energy_with_fermi_level_in_mid_gap_eV": null}}, "HSE06": {"method": {"name": "HSE06 supercell at one k-point, with the atoms relaxed from where r²SCAN left them after a search in PBEsol, and also from where the other hybrid did, and corrected for its size", "program": "Our DFT code, after the semilocal runs in VASP 6.6.1, with our own scripts for the search, the relaxations and the size correction", "known_error": "As it's run here, against 18 measured levels of s and p elements on a site (13 in Si or Ge), this method was 0.08 eV off on average, or 9% of the gap (36% at worst), and mostly too high, where guessing mid-gap is 32% off. That passed our mark. The tests of the method as it's run here weren't blind: the calculation, and our rules for which values count, were refined after results on those cases had been seen, though nothing was fitted to them."}, "values": {"stable_charges": null, "transition_levels": null}}, "DD-RSH-CAM": {"method": {"name": "DD-RSH-CAM supercell at one k-point, with the atoms relaxed from where r²SCAN left them after a search in PBEsol, and corrected for its size", "program": "Our DFT code, after the semilocal runs in VASP 6.6.1, with our own scripts for the search, the relaxations and the size correction", "known_error": "As it's run here, against 16 measured levels of s and p elements on a site (13 in Si or Ge), this method was 0.10 eV off on average, or 10% of the gap (42% at worst), and mostly too high, where guessing mid-gap is 31% off. That passed our mark. It gave no value for 2 more. The tests of the method as it's run here weren't blind: the calculation, and our rules for which values count, were refined after results on those cases had been seen, though nothing was fitted to them."}, "values": {"stable_charges": null, "transition_levels": null}}}, "explaining_quantities": {"about": "These are for the first supercell, and the charges that came out stable, except those whose energy is only an estimate. Each functional relaxes from the last one's structure, and stops once it's predicted to gain under 8 meV more (16 in r²SCAN, after its first step), so distances may be a few hundredths of an Å off its own minimum, or still the last one's. One k-point can split bonds that should be equal, by as much as 6% for a soft centre in a narrow gap, and so a splitting of that size doesn't show a real distortion. A guest's move off its site may be false too. Orbitals are Kohn–Sham ones at the supercell's one k-point, which misses the band edges, and count from that functional's own valence-band top with no correction for the cell's charge, so they aren't transition levels. The nearest atoms needn't all be bonded.", "host_band_edges_on_r²SCAN's_structure_with_the_mean_potentials_aligned": {"r²SCAN": {"valence_band_top_eV": 0.0, "conduction_band_bottom_eV": 6.6}, "HSE06": {"valence_band_top_eV": -0.89, "conduction_band_bottom_eV": 6.9}}, "r²SCAN": {"moments_and_shares": "within VASP's atomic spheres", "nearest_atoms_of_the_replaced_atom_Å": {"O": [1.61, 1.61, 1.62, 1.62]}, "by_charge": {"+4": {"is_settled": false, "nearest_atoms_Å": {"O": [2.28, 2.31, 2.4, 2.46, 2.47, 2.61, 2.78]}, "guest_off_its_site_Å": 2.36, "largest_move_of_a_host_atom_Å": 1.72, "the_cell's_moment_μB": 0, "highest_filled_orbital": {"eV": 0.28, "percent_on_the_guest": 0}, "lowest_empty_orbital": {"eV": 3.85, "percent_on_the_guest": 2}}, "+3": {"is_settled": false, "nearest_atoms_Å": {"O": [2.13, 2.22, 2.4, 2.6, 2.6]}, "guest_off_its_site_Å": 2.15, "largest_move_of_a_host_atom_Å": 2.03, "the_cell's_moment_μB": 1, "moment_on_the_guest_μB": 0.0, "highest_filled_orbital": {"eV": 1.18, "percent_on_the_guest": 2}, "lowest_empty_orbital": {"eV": 2.38, "percent_on_the_guest": 0}}, "+1": {"is_settled": false, "nearest_atoms_Å": {"O": [2.21, 2.24, 2.4, 2.5, 2.56, 2.58, 2.62, 2.67]}, "guest_off_its_site_Å": 1.74, "largest_move_of_a_host_atom_Å": 1.63, "the_cell's_moment_μB": 1, "moment_on_the_guest_μB": -0.01, "highest_filled_orbital": {"eV": 0.73, "percent_on_the_guest": 1}, "lowest_empty_orbital": {"eV": 1.45, "percent_on_the_guest": 0}}, "0": {"is_settled": false, "nearest_atoms_Å": {"O": [2.15, 2.18, 2.41, 2.61, 2.61, 2.65, 2.68]}, "largest_move_of_a_host_atom_Å": 1.55, "the_cell's_moment_μB": 0, "highest_filled_orbital": {"eV": 1.47, "percent_on_the_guest": 0}, "lowest_empty_orbital": {"eV": 4.89, "percent_on_the_guest": 1}}, "-1": {"is_settled": false, "nearest_atoms_Å": {"O": [2.08, 2.09, 2.13, 2.35]}, "guest_off_its_site_Å": 0.58, "largest_move_of_a_host_atom_Å": 0.81, "percent_of_the_trapped_carrier_on_the_guest": 0}, "-2": {"is_settled": false, "nearest_atoms_Å": {"O": [2.14, 2.15, 2.17, 2.17]}, "guest_off_its_site_Å": 0.29, "largest_move_of_a_host_atom_Å": 0.78, "the_cell's_moment_μB": 0, "highest_filled_orbital": {"eV": 1.47, "percent_on_the_guest": 0}, "lowest_empty_orbital": {"eV": 7.24, "percent_on_the_guest": 1}}}}, "HSE06": {"moments_and_shares": "Hirshfeld's and Voronoi's, in our DFT code", "nearest_atoms_of_the_replaced_atom_Å": {"O": [1.61, 1.61, 1.61, 1.61]}, "by_charge": {"+4": {"is_settled": false, "nearest_atoms_Å": {"O": [2.27, 2.27, 2.38, 2.43, 2.47, 2.6, 2.8]}, "guest_off_its_site_Å": 2.39, "largest_move_of_a_host_atom_Å": 1.7, "the_cell's_moment_μB": 0, "highest_filled_orbital": {"eV": 0.29, "percent_on_the_guest": 0}, "lowest_empty_orbital": {"eV": 6.26, "percent_on_the_guest": 3}}, "+3": {"is_settled": false, "nearest_atoms_Å": {"O": [2.09, 2.22, 2.39, 2.58]}, "guest_off_its_site_Å": 2.14, "largest_move_of_a_host_atom_Å": 2.07, "the_cell's_moment_μB": 1, "moment_on_the_guest_μB": 0.0, "highest_filled_orbital": {"eV": 1.44, "percent_on_the_guest": 2}, "lowest_empty_orbital": {"eV": 3.7, "percent_on_the_guest": 1}}, "0": {"is_settled": false, "nearest_atoms_Å": {"O": [2.12, 2.15, 2.39, 2.62, 2.62, 2.64]}, "guest_off_its_site_Å": 1.51, "largest_move_of_a_host_atom_Å": 1.52, "the_cell's_moment_μB": 0, "highest_filled_orbital": {"eV": 1.48, "percent_on_the_guest": 1}, "lowest_empty_orbital": {"eV": 6.96, "percent_on_the_guest": 2}}, "-2": {"is_settled": false, "nearest_atoms_Å": {"O": [2.12, 2.12, 2.14, 2.14]}, "guest_off_its_site_Å": 0.29, "largest_move_of_a_host_atom_Å": 0.76, "the_cell's_moment_μB": 0, "highest_filled_orbital": {"eV": 1.48, "percent_on_the_guest": 1}, "lowest_empty_orbital": {"eV": 8.46, "percent_on_the_guest": 1}}}}}, "structure": {"host": {"relaxed_in": "r²SCAN", "relaxed_by": "our DFT code", "cell": {"a": 4.92, "c": 5.416}, "sites": [["Si", "3a", 0.4689, 0, "2/3"], ["O", "6c", 0.1439, 0.7308, 0.5489]], "starting_structure": "a measured one from the Crystallography Open Database"}, "defect_in_r²SCAN": {"supercell_vectors_Å": [[-4.92, -8.521, 0.0], [-9.839, 0.0, 0.0], [0.0, 0.0, -10.832]], "the_16_nearest_atoms_from_the_guest_by_charge_Å": {"+4, not settled": [["O", -1.84, -1.25, 0.46], ["O", 2.12, 0.92, -0.07], ["O", -1.15, 0.02, -2.11], ["O", 0.6, 1.44, 1.9], ["O", 1.68, -1.25, -1.31], ["O", 0.36, -2.03, 1.59], ["O", -0.5, 2.42, -1.26], ["O", -2.56, -0.15, -1.42], ["Si", 1.87, 2.09, 1.06], ["O", -2.56, -1.35, -0.93], ["Si", -1.11, -2.64, 1.1], ["Si", 2.94, -0.28, -0.85], ["Si", -0.74, 1.58, -2.64], ["Si", -0.66, 1.69, 2.94], ["O", -1.27, 0.25, 3.28], ["O", 0.7, 1.31, -3.31]], "+3, not settled": [["O", -1.55, -1.33, 0.59], ["O", -1.01, 0.09, -1.98], ["O", 2.24, 0.88, 0.01], ["O", 0.79, 1.39, 2.05], ["O", 1.89, -1.32, -1.21], ["O", -0.33, 2.48, -1.19], ["O", 0.63, -2.11, 1.75], ["Si", -0.58, 1.53, -2.53], ["Si", -0.88, -2.61, 1.23], ["Si", 2.03, 2.03, 1.16], ["Si", 3.09, -0.32, -0.72], ["O", -2.99, -0.43, -1.63], ["O", -3.04, -1.44, -0.98], ["Si", -0.44, 1.65, 3.09], ["O", 0.88, 1.34, -3.21], ["O", -1.05, 0.21, 3.45]], "+1, not settled": [["O", 2.07, 0.41, -0.63], ["O", 1.1, 0.17, 1.94], ["O", 1.15, -2.08, 0.3], ["O", -2.37, 0.6, -0.49], ["O", -0.45, -1.78, -1.78], ["O", -0.53, 1.69, -1.88], ["O", -2.0, -0.9, 1.44], ["O", 0.09, 2.41, 1.15], ["Si", 0.77, 1.67, 2.46], ["Si", 0.73, -2.79, -1.17], ["Si", -2.04, 1.97, -1.33], ["Si", -3.25, -0.23, 0.61], ["O", 2.58, -2.03, 0.64], ["Si", 2.91, 1.67, -1.19], ["Si", 0.56, 2.1, -3.05], ["O", -1.97, 3.19, -0.28]], "0, not settled": [["O", 1.88, 0.3, -0.98], ["O", 0.67, 0.07, 2.07], ["O", 0.97, -2.18, 0.28], ["O", -0.09, 2.37, 1.1], ["O", -2.5, 0.52, -0.57], ["O", -0.66, 1.69, -1.93], ["O", -0.63, -1.86, -1.83], ["O", -2.26, -0.96, 1.42], ["Si", 0.52, 1.57, 2.45], ["Si", 0.56, -2.85, -1.22], ["O", 2.4, -2.0, 0.6], ["Si", -2.18, 1.89, -1.39], ["Si", 2.69, 1.58, -1.36], ["Si", -3.43, -0.27, 0.53], ["Si", 0.41, 2.11, -3.12], ["O", -2.16, 3.12, -0.34]], "-1, not settled": [["O", -1.06, -1.52, -0.95], ["O", -0.96, 1.83, 0.32], ["O", 1.61, -0.21, 1.39], ["O", 1.5, 0.53, -1.73], ["O", -1.35, -1.79, 2.07], ["Si", 2.08, -1.67, 1.7], ["Si", -0.63, 2.68, 1.58], ["Si", -0.65, -2.46, -2.12], ["O", 2.02, -2.65, 0.38], ["O", -3.35, -0.65, 0.86], ["O", 0.92, 2.67, 2.13], ["O", -1.44, 2.04, -2.57], ["Si", 2.05, 2.03, -2.14], ["O", 2.02, 2.94, -0.82], ["O", 0.91, -2.46, -2.61], ["O", -3.37, 0.91, -1.3]], "-2, not settled": [["O", -1.25, -1.63, -0.6], ["O", -1.24, 1.65, 0.59], ["O", 1.29, -0.33, 1.72], ["O", 1.28, 0.35, -1.72], ["Si", 1.8, -1.78, 1.97], ["Si", 1.8, 1.8, -1.97], ["Si", -0.88, -2.53, -1.82], ["Si", -0.88, 2.54, 1.81], ["O", 1.77, -2.76, 0.63], ["O", 1.77, 2.78, -0.64], ["O", -1.61, -1.97, 2.32], ["O", -1.61, 1.98, -2.33], ["O", 0.67, -2.56, -2.36], ["O", 0.67, 2.57, 2.35], ["O", -3.58, 0.8, -1.08], ["O", -3.58, -0.79, 1.08]]}}}, "notes": {"on all the methods": ["Charges from +4 to −2 were calculated, in a supercell of 72 atoms whose images lie 9.8 Å apart. There, at one mean-value k-point, away from Γ, VASP relaxed 44 defect structures with PBEsol, and then, with r²SCAN, the best at each charge that the defect held. A relaxation stops, often at its first step in the second functional, once it is predicted to gain under 4 meV more in the first or 8 meV in the second (16 after its first step), and that gain is counted. One that runs out of steps may have up to 50 meV left. The size correction (after Kumagai and Oba) uses a static permittivity of 4.4 to 4.6 by axis.", "Every value leaves out spin–orbit coupling, which in r²SCAN hardly changes the host's gap.", "The host was relaxed with its symmetry kept. On a coarser k-mesh that both codes took, VASP's gap with the supercell's PAW files differs from our DFT code's in HSE06 by −0.005 eV (−0.1%), and in DD-RSH-CAM by −0.001 eV (+0.0%).", "DD-RSH-CAM's share of exact exchange comes from the electronic permittivity in r²SCAN, and wasn't made self-consistent. Fitted to the screening in the random-phase approximation on r²SCAN's bands, its inverse range is 1.42 Å⁻¹.", "The search can miss a lower structure. In the quickest 59 settled defects of a random sample, twelve further random starting structures at each charge that they held lowered the least energy at some Fermi level by over 0.1 eV in 8, in r²SCAN's first supercell, and by up to 1.3 eV (26% of that gap). This record's search had no such random structures.", "To scale any error here, 0.1 eV is 1.3% of this crystal's gap in HSE06. The tests and other runs of ours that the methods' notes cite mostly used earlier builds of the programs."], "on r²SCAN": ["The band edges are HSE06's, by our DFT code, 7.8 eV apart, with the top placed by VASP. Aligned by the mean electrostatic potential, HSE06's valence-band top lies 0.89 eV below r²SCAN's, and its conduction-band bottom 0.30 eV above r²SCAN's, whose gap is 6.60 eV with the supercell's settings. Unless it is said below, a deep level stays put while those edges move, so its depth changes by that edge's shift.", "The defect's levels aren't settled, since at a charge of +2 a rearrangement reached the far half of the cell. Started from the same rearrangement, the perfect supercell gains nothing that matters in PBEsol, so the rearrangement is the defect's own, and reaches too far for this cell.", "The study goes on without counting those runs of the defect, so none of the numbers below is settled. That comes from the closed shell's own orbital, counted from the band edge, which avoids the self-interaction that spreads such a carrier. This level moves with that edge, so HSE06's shift is no part of its depth.", "At a charge of −2, it has 4 O at 2.14 to 2.17 Å, where Si had 4 O at 1.61 Å, and lies 0.3 Å off the site, and 4 O atoms have moved 0.6 to 0.8 Å away from the defect's site. At a charge of 0, it has 5 O at 2.15 to 2.61 Å, where Si had 4 O at 1.61 Å (of which 1 O is now 3.18 Å away), and lies 1.5 Å off the site, and 2 O atoms have moved 1.3 to 1.6 Å off their sites, and two O have formed a bond of 1.48 Å. At a charge of +1, with one unpaired electron and 86% of the atoms' spin on two O, it has 8 O at 2.21 to 2.67 Å, where Si had 4 O at 1.61 Å (of which 1 O is now 3.35 Å away), and lies 1.7 Å off the site, and one O atom has moved 1.6 Å off its site, and two O have formed a bond of 1.48 Å. At a charge of +3, with one unpaired electron and 86% of the atoms' spin on two O, it has 3 O at 2.13 to 2.40 Å, where Si had 4 O at 1.61 Å (of which 2 O are now 3.43 to 3.50 Å away), and lies 2.1 Å off the site, and one O atom has moved 2.0 Å off its site, and two O have formed a bond of 1.20 Å. At a charge of +4, it has 6 O at 2.28 to 2.61 Å, where Si had 4 O at 1.61 Å (of which 2 O are now 2.93 to 3.04 Å away), and lies 2.4 Å off the site, and one O atom has moved 1.7 Å off its site, and two O have formed a bond of 1.29 Å. At a charge of −1 the defect has the trapped hole. 88% of its orbital is on one O. The O's bond to Si, of 1.55 Å, lengthens by 0.09 Å, and its bond to Ca, of 2.17 Å, lengthens by 0.18 Å. The angle between those two bonds opens from 118° to 127°.", "Where the energy is below zero, the defect would form until it had moved the Fermi level.", "At a charge of −1 the defect can capture an electron from the conduction-band bottom, which frees 3.77 eV. Its luminescence isn't settled, since its levels aren't, so these numbers are only for information. The atoms then move, by 3.1 amu^½ Å in mass-weighted distance, and give 1.48 eV to phonons, so the emission peaks at 2.29 eV. Of that relaxation, 0.46 eV is the correction for the cell's size, mostly for the ions' polarisation beyond it. The motion and its forces are only those within the cell. By the forces that set off that motion, the phonons' mean energy is 85 meV, and so the Huang–Rhys factor is 17. That makes the band 0.83 eV wide at half its height in the cold, and 0.87 eV at 300 K. The two states' parabolas cross 0.89 eV up, which is the classical barrier to capture without light. Any error in HSE06's gap passes into these energies.", "At a charge of +4 and +2 at least one starting structure didn't settle, or moved atoms too far out for this cell, and is left out. At a charge of +4, +3, +1 and 0 even the tetrahedra far from the defect turn, though they keep their bonds, so the energy there depends more than usual on the cell's size. That near the valence-band top, and at so high a charge, (+4/+3) may not lie in the gap at all, given the error of the correction for the cell's size.", "These further numbers aren't settled. Another state at a charge of +2 isn't counted, since a rearrangement reached the far half of the cell. If it is counted, then by r²SCAN's own states, at +4, +3, +2, +1, 0, −1 and −2, without the trapped one, the uncounted state at a charge of +2 misses being stable by 0.72 eV.", "The chemical potentials rest on energies at 0 K in r²SCAN, by our DFT code, of the elements, the host and any competing phases, each relaxed within its symmetry and searched for lower magnetic states in small cells. Those phases were picked from lists of known and predicted crystals by earlier calculations and learned potentials' estimates, so one may have been missed. Unmeasured cells that seem to be only the host with a little of the guest weren't counted.", "At a charge of +3 and +4 it has moved so far that it is really an interstitial beside a vacancy.", "This Ca has no valence electron left to give once the defect's charge is −2, so at 0 and +4 the further holes are on the host's atoms.", "Only the nearest neighbours are listed, so longer bonds may be left out."], "on HSE06": ["The defect's levels aren't settled, since at a charge of +2 a rearrangement reached the far half of the cell. Started from the same rearrangement, the perfect supercell gains nothing that matters in PBEsol, so the rearrangement is the defect's own, and reaches too far for this cell. The study goes on without counting those runs of the defect, so none of the numbers below is settled.", "Our DFT code then relaxed the perfect cell and twelve of the defect's structures in HSE06, on the same lattice. The perfect cell's atoms moved by up to 0.02 Å, which gained 0.04 eV, and the defect's structures were given the same moves beforehand. The valence-band top and the gap of 7.82 eV are HSE06's by our DFT code for the crystal's own cell, whose atoms were relaxed likewise, but on a k-mesh and with its symmetry kept. That widened the gap by 0.03 eV.", "At each structure's end our DFT code searched for a lower electronic state, with the net spin free. The atoms were held in that search, so it can miss a state that is lower only once they have moved. For the states that count it found none more than 0.03 eV lower.", "At a charge of +2 the defect was also relaxed from the structure and spin that it has in DD-RSH-CAM, which gave no clearly lower state that it holds tightly. At a charge of +1 the defect was also relaxed from the structure and spin that it has in DD-RSH-CAM, which gave no clearly lower state that it holds tightly. At a charge of 0 the defect was also relaxed from the structure and spin that it has in DD-RSH-CAM, which gave no clearly lower state that it holds tightly.", "It takes more than one electron at once (negative U), and there the charge −1 lies 0.26 eV higher.", "That study's energy at a charge of −1 isn't plain r²SCAN's, whose self-interaction tends to spread a carrier. The trapped hole's energy is taken from its orbital, as calculated in the same structure without that carrier.", "At a charge of −2, it has 4 O at 2.13 Å, where Si had 4 O at 1.61 Å, and lies 0.3 Å off the site, and 4 O atoms have moved 0.6 to 0.8 Å away from the defect's site. At a charge of 0, it has 3 O at 2.12 to 2.39 Å, where Si had 4 O at 1.61 Å (of which 1 O is now 3.15 Å away), and lies 1.5 Å off the site, and 2 O atoms have moved 1.2 to 1.5 Å off their sites, and two O have formed a bond of 1.44 Å. At a charge of +3, with one unpaired electron and 81% of the atoms' spin on two O, it has 3 O at 2.09 to 2.39 Å, where Si had 4 O at 1.61 Å (of which 2 O are now 3.45 to 3.50 Å away), and lies 2.1 Å off the site, and one O atom has moved 2.1 Å off its site, and two O have formed a bond of 1.14 Å. At a charge of +4, it has 6 O at 2.27 to 2.60 Å, where Si had 4 O at 1.61 Å (of which 2 O are now 2.90 to 3.00 Å away), and lies 2.4 Å off the site, and one O atom has moved 1.7 Å off its site, and two O have formed a bond of 1.26 Å.", "The defect's own relaxation in HSE06 gained 0.10 eV at +4, 0.09 eV at +3, 0.12 eV at +2, 0.07 eV at +1, 0.07 eV at 0, 0.02 eV at −1 and 0.03 eV at −2. Methods can differ by half an eV or more on such a carrier, even on one structure.", "At a charge of 0 the defect can capture an electron from the conduction-band bottom, which frees 4.42 eV. Its luminescence isn't settled, since its levels aren't, so these numbers are only for information. The atoms then rearrange, by 18.9 amu^½ Å in mass-weighted distance, and give 4.47 eV to phonons, which is more than that, so it gives off no light. Of that relaxation, 0.36 eV is the correction for the cell's size, mostly for the ions' polarisation beyond it. The motion and its forces are only those within the cell. An atom moves by 1.5 Å or more, even to the nearest copy of the final structure. By the forces that set off that motion, the phonons' mean energy is 97 meV, and so the Huang–Rhys factor is 46. The two states' parabolas cross 0.00 eV up, which is the classical barrier to capture without light. Any error in HSE06's gap passes into these energies. This capture is at the level (0/−1), 3.40 eV above the valence-band top and 4.42 eV below the conduction-band bottom. That isn't among the levels above, since the state at a charge of −1 misses being stable by 0.26 eV where it comes nearest. In that state, with one unpaired electron and 80% of the atoms' spin on one O, it has 4 O at 2.06 to 2.34 Å, where Si had 4 O at 1.61 Å, and lies 0.6 Å off the site, and 2 O atoms have moved 0.8 Å away from the defect's site.", "At a charge of +4 and +2 at least one starting structure didn't settle, or moved atoms too far out for this cell, and is left out. At a charge of +4, +3 and 0 even the tetrahedra far from the defect turn, though they keep their bonds, so the energy there depends more than usual on the cell's size. That near the valence-band top, and at so high a charge, (+4/+3) may not lie in the gap at all, given the error of the correction for the cell's size.", "These further numbers aren't settled. Another state at a charge of +2 isn't counted, since a rearrangement reached the far half of the cell before the hybrid's own relaxation. If it is counted, then by HSE06's own states, at +4, +3, +2, +1, 0, −1 and −2, the uncounted state at a charge of +2 misses being stable by 0.59 eV.", "At a charge of +3 and +4 it has moved so far that it is really an interstitial beside a vacancy.", "This Ca has no valence electron left to give once the defect's charge is −2, so at 0 and +4 the further holes are on the host's atoms.", "Only the nearest neighbours are listed, so longer bonds may be left out."], "on DD-RSH-CAM": ["The defect's levels aren't settled, since at a charge of +2 a rearrangement reached the far half of the cell. Started from the same rearrangement, the perfect supercell gains nothing that matters in PBEsol, so the rearrangement is the defect's own, and reaches too far for this cell. The study goes on without counting those runs of the defect, so none of the numbers below is settled.", "Our DFT code then relaxed the perfect cell and nine of the defect's structures in DD-RSH-CAM, on the same lattice. The perfect cell's atoms moved by up to 0.10 Å, which gained 1.10 eV, and the defect's structures were given the same moves beforehand. The valence-band top and the gap of 10.96 eV are DD-RSH-CAM's by our DFT code for the crystal's own cell, whose atoms were relaxed likewise, but on a k-mesh and with its symmetry kept. That widened the gap by 0.13 eV. DD-RSH-CAM's share of exact exchange falls from 100% at short range to 42% at long range, which is the inverse of the crystal's electronic permittivity, and is half way between at 0.3 Å.", "At each structure's end our DFT code searched for a lower electronic state, with the net spin free. The atoms were held in that search, so it can miss a state that is lower only once they have moved. For the states that count it found none more than 0.03 eV lower.", "Its levels in DD-RSH-CAM aren't settled, since not every run finished soundly.", "That puts (+4/+3) 7.77 eV, (+3/+1) 6.27 eV, (+1/0) 5.86 eV and (−1/−2) 3.77 eV below HSE06's conduction-band bottom. That study's energy at a charge of −1 isn't plain r²SCAN's, whose self-interaction tends to spread a carrier. The trapped hole's energy is taken from its orbital, as calculated in the same structure without that carrier.", "These further numbers aren't settled. States at a charge of +4 and +3 aren't counted, since in the hybrid even the atoms far from the defect moved a long way. Another state at a charge of +2 isn't counted, since a rearrangement reached the far half of the cell before the hybrid's own relaxation. If they are counted, then by DD-RSH-CAM's own states, at +4, +3, +2, +1, 0, −1 and −2, (+4/+3) lies 1.76 eV above the valence-band top, (+3/+1) lies 3.76 eV above the valence-band top, (+1/0) lies 4.01 eV above the valence-band top, (0/−1) lies 5.11 eV above the valence-band top, (−1/−2) lies 5.29 eV above the valence-band top and the uncounted state at a charge of +2 misses being stable by 1.34 eV."]}, "run_times": ["HSE06 single point, with a search for lower states, in our DFT code (72 atoms): 142 s on 8 vCPUs (AMD EPYC).", "HSE06 relaxation, with a search for lower states, in our DFT code, 5 runs (72 atoms): 133 to 795 s each on 8 vCPUs (AMD EPYC, Intel Xeon).", "HSE06 band edges of the host in our DFT code (9 atoms): 10 s on 16 vCPUs (AMD EPYC).", "HSE06 relaxation of the host's own cell in our DFT code (9 atoms): 19 s on 8 vCPUs (AMD EPYC).", "HSE06 band edges of the host in our DFT code (9 atoms): 29 s on 8 vCPUs (Intel Xeon).", "HSE06 relaxation, with a search for lower states, in our DFT code, 9 runs (72 atoms): 14 to 30 s each on one H200.", "DD-RSH-CAM single point, with a search for lower states, in our DFT code (72 atoms): 212 s on 8 vCPUs (AMD EPYC).", "DD-RSH-CAM relaxation, with a search for lower states, in our DFT code, 2 runs (72 atoms): 233 to 640 s each on 8 vCPUs (AMD EPYC).", "DD-RSH-CAM band edges of the host in our DFT code (9 atoms): 22 s on 16 vCPUs (AMD EPYC).", "DD-RSH-CAM relaxation of the host's own cell in our DFT code (9 atoms): 56 s on 8 vCPUs (AMD EPYC).", "DD-RSH-CAM band edges of the host in our DFT code (9 atoms): 30 s on 8 vCPUs (AMD EPYC).", "DD-RSH-CAM relaxation, with a search for lower states, in our DFT code, 9 runs (72 atoms): 26 to 80 s each on one H200.", "HSE06 single point, with a search for lower states, in our DFT code (72 atoms): 14 s on one H200."]}